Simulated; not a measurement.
{"formula": "In(TeO3)F", "space_group": "P2_1/c", "property": "Seebeck coefficient against doping and temperature", "of": {"carriers": "holes"}, "method": {"name": "Boltzmann equation at a constant relaxation time, on HSE06's bands with spin–orbit coupling, as our own script fitted them to its levels and r²SCAN's", "program": "The DFT code and BoltzTraP2 26.3.1", "known_error": "In our only tests with gaps over 1 eV in r²SCAN, on three oxides and TiCoSb, whose gaps reach 2.2 eV, it fell short of all 14 measured coefficients, typically by a third. Our checks add no k-points between the lines that a note describes, so a value can occasionally be off by several times what they show, above all where many bands cross near an edge, as in a supercell."}, "notes": ["Each mass is that of one parabolic band with as many holes and the same conductivity or Seebeck coefficient.", "The values without an axis are for grains of all orientations side by side. In so low a symmetry the axes are the conductivity's principal ones, which are found anew at each doping and temperature.", "While one sign of carrier conducts, the coefficient depends on how the relaxation time changes with energy, and not on its length. The second set of values has scattering in proportion to the density of states, which in doped crystals missed measurements by more, nearly always falling short, and sometimes had the wrong sign.", "Doping only moves the Fermi level in the static crystal's bands, which is crude at 10²¹ per cm³. Phonon drag and polarons are left out, and whether the crystal can be so doped or so heated isn't calculated.", "The remaining notes are on the crystal's structure and ground state.", "The gap in r²SCAN+rVV10 is typically 20 to 30% too narrow, by our tests."], "caution": "Some of these results are doubtful; see the notes after them.", "structure": {"cell": {"a": 8.135, "b": 5.359, "c": 7.87, "beta": 88.37}, "sites": [["In", "4e", 0.1379, 0.2276, 0.3238], ["Te", "4e", 0.2974, 0.706, 0.1359], ["O", "4e", 0.0988, 0.5994, 0.668], ["O", "4e", 0.161, 0.0766, 0.5695], ["O", "4e", 0.2707, 0.5656, 0.3576], ["F", "4e", 0.3777, 0.051, 0.2781]], "relaxed_in": "r²SCAN+rVV10", "starting_structure": "a measured one from the Crystallography Open Database"}, "values": {"net_doping_per_cm3": [1e+18, 1e+19, 1e+20, 1e+21], "seebeck_coefficient_microvolt_per_K": {"300 K": [660, 462, 266, 99], "600 K": [750, 552, 355, 169], "900 K": [801, 603, 405, 213]}, "seebeck_coefficient_with_scattering_by_density_of_states_microvolt_per_K": {"300 K": [613, 414, 218, 48], "600 K": [695, 497, 299, 115], "900 K": [763, 565, 368, 184]}, "seebeck_coefficient_by_axis_microvolt_per_K": {"best conducting": {"300 K": [631, 433, 236, 54], "600 K": [711, 512, 315, 191], "900 K": [813, 615, 416, 218]}, "second": {"300 K": [704, 506, 310, 136], "600 K": [782, 584, 386, 131], "900 K": [782, 583, 386, 207]}, "third": {"300 K": [684, 486, 290, 117], "600 K": [770, 571, 374, 183], "900 K": [810, 612, 414, 213]}}, "conductivity_over_relaxation_time_1e18_per_ohm_m_s": {"300 K": [0.0072, 0.072, 0.71, 5.5], "600 K": [0.0051, 0.051, 0.5, 4.3], "900 K": [0.0038, 0.038, 0.38, 3.4]}, "conductivity_over_relaxation_time_by_axis_1e18_per_ohm_m_s": {"best conducting": {"300 K": [0.012, 0.12, 1.1, 6.5], "600 K": [0.0062, 0.062, 0.6, 5.1], "900 K": [0.0043, 0.043, 0.43, 4.1]}, "second": {"300 K": [0.0053, 0.053, 0.54, 5.8], "600 K": [0.0052, 0.052, 0.52, 4.4], "900 K": [0.004, 0.04, 0.39, 3.3]}, "third": {"300 K": [0.0046, 0.046, 0.46, 4.3], "600 K": [0.0039, 0.039, 0.38, 3.6], "900 K": [0.0031, 0.031, 0.31, 2.9]}}, "fermi_level_below_the_valence_band_top_eV": {"300 K": [-0.14, -0.08, -0.02, 0.07], "600 K": [-0.34, -0.22, -0.1, 0.04], "900 K": [-0.57, -0.39, -0.21, -0.02]}, "conductivity_mass_in_electron_masses": {"300 K": [3.9, 3.9, 4.0, 5.1], "600 K": [5.5, 5.5, 5.6, 6.5], "900 K": [7.4, 7.4, 7.5, 8.2]}, "seebeck_mass_in_electron_masses": {"300 K": [3.6, 3.6, 3.6, 3.5], "600 K": [3.6, 3.6, 3.6, 3.6], "900 K": [3.6, 3.6, 3.6, 3.6]}, "highest_power_factor_over_relaxation_time_1e10_W_per_m_K2_s": {"300 K": 6.4, "600 K": 12, "900 K": 16}, "doping_at_that_power_factor_per_cm3": {"300 K": 4e+20, "600 K": 1e+21, "900 K": 1e+21}, "seebeck_coefficient_at_that_power_factor_microvolt_per_K": {"300 K": 163, "600 K": 172, "900 K": 213}, "gap_of_these_bands_eV": 4.83}, "ground_state": {"method": "r²SCAN+rVV10", "program": "dft", "energy_above_hull_meV_per_atom": 0, "magnetic_order": "none"}, "notes_on_the_results": {"notes": ["The bands are r²SCAN's, corrected by a fit to HSE06's own levels at 36 k-points. Near the edges the fit misses a point that is left out of it by about 2 meV, on average.", "The bands have a gap of 4.83 eV, against a gap of 3.98 eV in r²SCAN with spin–orbit coupling.", "Within 0.3 eV of their top, the valence bands have maxima at Γ (one valley), at a point near k = (0.5, 0.19, 0) (2 valleys, 0.18 eV lower), at the zone-boundary point k = (0.5, 0.5, 0.5) (one valley, 0.23 eV lower), at a point near k = (0.48, 0.35, −0.46) (2 valleys, 0.26 eV lower) and further off at other points. Here k is in the reciprocal axes of the conventional cell. Valleys with a barrier of under 15 meV between them count as one. Where two bands cross, the interpolation can make the crossing look like a valley.", "The sums count the calculated bands' states within 1.2 eV of the band edges, with BoltzTraP2's limit on the Fermi function's argument (fd._FD_XMAX) set to 60. For the second set, our script finds the mean squared velocity at each energy in bins of 0.005 meV, on up to eight randomly shifted k-meshes.", "BoltzTraP2 interpolated the bands from 473 k-points that symmetry leaves distinct, and misses further points near the edges by about 1 meV. The crystal's lattice planes lie up to 8.1 Å apart, so each k-point near a band edge was put on a line of 12 across the zone, at right angles to those planes. As a check, the sums were repeated with lines of half as many, and with a Fourier series that is smoother from one line to the next, each time with other random shifts. That changes the given tables of Seebeck coefficients and conductivities by 1% or less, with a coefficient's size taken as at least 86 μV/K and at most 500.", "The highest power factor is sought among the dopings of 10¹⁷ to 10²¹ per cm³ that give the coefficient the carriers' own sign, and leave the Fermi level within 0.5 eV of the gap. At 900 K it is still rising at one of those limits."]}, "run_times": {"this_property": ["r²SCAN single point (24 atoms, 24 k-points): 13 s on 4 vCPUs (AMD EPYC).", "r²SCAN single point (24 atoms, 120 k-points): 9 s on 16 vCPUs (AMD EPYC).", "r²SCAN single point with band energies, 2 runs (24 atoms, 24 k-points): 7 s (bands at 32 k-points) and 13 s (bands at 89 k-points) on 16 vCPUs (AMD EPYC).", "r²SCAN+SOC single point with band energies, 6 runs (24 atoms, 24 k-points): from 16 s (bands at 6 k-points) to 72 s (bands at 65 k-points) on 16 vCPUs (AMD EPYC), summing to 4.4 min.", "Gaussian-process model of a hybrid's correction to the bands, 3 runs: 1 to 2 s each on 4 vCPUs (Intel Xeon), summing to 5 s.", "HSE06+SOC single point with band energies, 4 runs (24 atoms, 12 k-points, light settings): from 74 s to 2.3 min (both of those: bands at 9 k-points) on 32 vCPUs, summing to 6.2 min.", "r²SCAN+SOC single point with band energies, 4 runs (24 atoms, 24 k-points): from 74 s to 3.9 min (both of those: bands at 69 k-points) on 16 vCPUs (Intel Xeon), summing to 9.9 min.", "BoltzTraP2, band interpolation and Boltzmann transport, 3 runs (24 atoms, 12 bands): from 11 s to 12 s (both of those: 473 irreducible k-points) on 4 vCPUs (AMD EPYC), summing to 34 s.", "BoltzTraP2, band interpolation and search for valleys (24 atoms, 12 bands, 204 irreducible k-points): 2 s on 4 vCPUs (AMD EPYC).", "Together these used 7.3 vCPU-hours."]}}